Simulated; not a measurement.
{"material": "amorphous SiO₂/largely crystalline HfO₂ with an oxide layer of 75% Ho and 25% Ce", "family": "dipole layers between amorphous silica and largely crystalline hafnia", "design": {"dopant": "Ho", "codopant": "Ce", "share": 25}, "added_cations_1e14_per_cm2": {"Ce": 1.81, "Ho": 5.44}, "method": "Learned potentials made this structure. NEP89 quenched the two films, and PET-MAD relaxed them, and then, with every mass set to 25 u, melted the middle of the stack at 5000 K, held it at 3200 K for 4.5 ps, cooled it to 1400 K in 9 ps and then to 100 K, and relaxed it. r²SCAN in our DFT code at 500 eV (PAW, Γ point, dipole correction) then relaxed it for up to 12 steps, towards 0.12 eV/Å. Atoms tagged 0 stayed where the potentials put them, and those tagged 2 moved as one body. The undoped stacks' and crystalline oxides' values were calculated beforehand in our DFT code, with the same PAW files. A threshold shift is the vacuum step of a blank, which is the same stack with a layer of HfO₂, less this stack's. The learned potential is poor for open 4f shells, so it melted Y in place of Ho, and only the DFT relaxation tells the two apart. There Ho is trivalent, with its 4f electrons held in the core, so their levels are left out of the gap.", "check_against_measurements": "This method missed its check: for six elements, differences between mean shifts were 0.32 V off, where 0.25 was allowed and predicting no change gives 0.44. That supports a large change's direction, and not its size. The other quantities are unchecked. No measured shift was compared for Ce. No measured shift was compared for Ho.", "limits": "There is no silicon channel, gate metal or fixed charge, and the layer was put at the interface by hand. The potentials have no explicit long-range electrostatics. PET-MAD's energies favour large dipoles more than r²SCAN's do, so it probably exaggerates differences between layers. The slab's free faces can set its gap. The melt's height is fixed by an assumed volume for each oxide, which the added thickness mostly repeats.", "note": "This is one small glass. Its step scatters from glass to glass by 0.6 to 1.2 V, depending on the layer, so only the mean of many is a prediction. A state's shares are as our DFT code divides it among the atoms, and another division would give other shares.", "caution": "Some of these results are doubtful; see the notes after them.", "zero_of_the_shifts": "The blank only adds HfO₂ to HfO₂, which should shift nothing, yet its vacuum step lies 0.26 ± 0.05 V from that of the stack with no layer, for an unknown cause. So the zero of these shifts is unsure by about that much, and those from the blank were mostly more negative than the measured ones.", "threshold_shift_of_all_cells_V": {"mean": -0.411, "standard_error": 0.067, "cells": 126, "mean_from_the_stack_with_no_layer": -0.133}, "r2SCAN": {"vacuum_step_hafnia_less_silica_eV": -1.818, "slab_gap_eV": 1.273, "highest_filled_state_shares": {"Si": 0.03, "O": 0.95, "Hf": 0.0, "Ho": 0.02, "Ce": 0.0}, "lowest_empty_state_shares": {"Si": 0.0, "O": 0.04, "Hf": 0.0, "Ho": 0.0, "Ce": 0.96}, "threshold_shift_V": 0.274, "largest_force_left_eV_per_angstrom": 0.083, "dopants": {"Ce": {"effective_coordination_number": 4.42, "oxygen_bond_angstrom": 2.226, "share_of_its_oxygens_on_Si": 0.45, "share_of_its_oxygens_on_Hf": 0.64}, "Ho": {"effective_coordination_number": 5.38, "oxygen_bond_angstrom": 2.251, "share_of_its_oxygens_on_Si": 0.39, "share_of_its_oxygens_on_Hf": 0.68}}, "Si_O_Si_bridges": 40, "oxygens_on_one_Si": 16, "O_O_bonds": 0}, "structure_from_the_learned_potentials": {"cell_angstrom": [10.5, 10.5, 29.0], "elements": "Si O Si Si Si O O O O Si O O Si O O O O O Si O O Si O O Si Si O Si O Si O O O O Si O O Si O Si O O O Si Si O Si Si Si O Si O O O Si O O O O O O O O Si O O O O O Si O O Hf O Hf O O O O O O Hf O O O Hf Hf O Hf O O Hf Hf Hf O O Hf O Hf O O Hf Hf Hf O Hf O O O Hf O O Hf Hf Hf O O O O O O Hf O O Hf O O O O O O O O O O Hf O O Hf Hf O O O O Ho Ce O O O Ho Ho O O O Ho Ho O Ce O O Ho O O O O", "tags": "000010011100010000011100110110011101101110000110110000111001101111001000221212122212212122222111211121122122221122122121122111222221111112111111111111111111111111111", "positions_angstrom": [[8.664, 9.329, 6.291], [10.185, 8.838, 6.23], [7.684, 6.596, 6.144], [7.259, 2.282, 8.57], [7.851, 7.89, 14.107], [2.057, 10.131, 6.212], [5.978, 1.662, 7.777], [1.248, 7.182, 10.521], [7.917, 9.225, 15.059], [2.831, 2.386, 9.162], [9.453, 3.037, 5.298], [3.985, 9.291, 7.688], [4.941, 5.082, 6.318], [8.407, 8.434, 12.657], [10.035, 4.465, 7.547], [1.264, 8.725, 8.276], [8.048, 9.364, 7.811], [1.68, 3.224, 8.344], [7.469, 8.053, 8.611], [1.995, 10.335, 17.938], [3.651, 7.364, 9.703], [2.307, 0.411, 11.5], [6.226, 5.941, 5.801], [8.746, 0.332, 5.681], [5.301, 4.448, 9.26], [4.214, 6.624, 11.054], [8.416, 2.32, 7.455], [8.9, 8.047, 11.179], [4.126, 3.323, 9.468], [5.539, 1.998, 6.231], [4.389, 0.881, 5.96], [8.874, 6.716, 14.674], [10.021, 9.018, 10.486], [7.61, 1.628, 10.018], [3.386, 0.126, 7.002], [2.474, 1.875, 10.694], [0.538, 4.78, 10.024], [2.026, 5.938, 6.165], [9.332, 6.494, 11.143], [4.982, 9.552, 11.735], [6.753, 3.802, 9.017], [6.88, 1.986, 5.308], [7.811, 8.13, 5.543], [4.512, 8.522, 8.989], [0.859, 4.606, 8.461], [1.164, 0.639, 12.55], [9.634, 2.57, 14.275], [1.22, 8.806, 6.655], [0.352, 5.964, 11.11], [3.273, 5.893, 12.121], [9.922, 4.499, 5.918], [8.8, 5.603, 5.522], [1.813, 5.718, 7.766], [5.887, 7.891, 8.47], [0.367, 10.078, 17.519], [5.287, 5.511, 10.495], [4.966, 9.635, 10.114], [4.932, 5.23, 7.921], [3.539, 5.602, 5.699], [2.033, 9.762, 10.399], [9.137, 3.245, 15.738], [0.9, 5.006, 5.401], [6.202, 10.194, 12.586], [1.004, 8.653, 9.883], [7.647, 8.162, 10.189], [6.335, 7.4, 14.184], [4.967, 3.49, 6.007], [1.839, 7.519, 5.912], [8.916, 3.268, 13.015], [8.409, 1.913, 5.884], [7.998, 6.759, 7.759], [3.024, 1.074, 8.245], [6.19, 5.248, 22.177], [7.302, 3.498, 21.886], [2.84, 0.092, 19.809], [10.023, 10.495, 21.689], [9.963, 9.682, 18.738], [7.632, 1.749, 23.7], [7.083, 6.817, 17.458], [4.824, 1.745, 23.652], [10.022, 3.491, 21.684], [3.526, 10.495, 23.275], [1.504, 3.352, 17.777], [2.054, 10.494, 21.883], [7.304, 10.5, 21.887], [2.749, 8.777, 16.496], [0.938, 1.745, 22.165], [6.473, 5.121, 19.98], [0.94, 8.745, 22.168], [2.382, 8.746, 23.698], [2.381, 1.748, 23.691], [8.778, 3.495, 23.273], [0.94, 5.244, 22.166], [5.476, 1.352, 18.329], [4.522, 10.02, 18.823], [0.1, 1.037, 16.783], [6.191, 8.749, 22.175], [0.061, 5.641, 16.238], [10.0, 2.895, 17.507], [9.02, 2.044, 18.984], [4.774, 10.498, 21.692], [6.035, 8.58, 18.207], [2.446, 3.446, 19.665], [8.777, 10.497, 23.275], [7.634, 5.246, 23.702], [7.603, 3.511, 19.62], [10.076, 1.746, 23.645], [4.824, 5.246, 23.651], [2.052, 6.995, 21.884], [6.188, 1.748, 22.176], [2.478, 10.288, 15.191], [0.782, 2.559, 14.485], [3.526, 6.994, 23.276], [3.524, 3.495, 23.275], [5.582, 5.321, 17.974], [10.021, 6.994, 21.684], [4.824, 8.745, 23.648], [2.472, 7.258, 15.253], [2.381, 5.245, 23.697], [3.807, 1.959, 19.323], [1.418, 1.681, 20.106], [8.78, 6.995, 23.276], [7.634, 8.751, 23.702], [6.658, 1.685, 20.078], [2.989, 6.867, 19.784], [1.597, 5.292, 20.099], [4.773, 6.996, 21.692], [10.076, 5.243, 23.641], [4.773, 3.495, 21.693], [2.053, 3.497, 21.88], [10.076, 8.74, 23.644], [0.525, 8.143, 13.466], [0.668, 5.368, 12.582], [6.819, 8.894, 19.981], [6.847, 10.467, 17.63], [0.589, 6.463, 14.347], [8.818, 4.488, 18.182], [7.302, 6.999, 21.892], [5.389, 3.378, 15.124], [8.445, 5.583, 16.431], [2.258, 8.712, 20.218], [6.82, 4.602, 15.983], [4.739, 1.684, 16.472], [6.218, 3.311, 18.165], [4.398, 6.454, 14.16], [6.12, 10.369, 15.095], [4.808, 8.865, 16.336], [4.802, 7.109, 18.813], [4.786, 7.891, 12.004], [0.338, 10.086, 14.251], [7.694, 1.606, 12.258], [4.925, 4.456, 13.576], [9.126, 1.011, 14.018], [3.508, 2.556, 14.412], [8.354, 0.015, 19.791], [2.377, 1.706, 16.015], [6.432, 1.868, 14.266], [2.516, 3.73, 13.033], [4.376, 5.11, 16.276], [2.311, 7.29, 17.964], [2.226, 5.413, 16.865], [0.526, 8.974, 16.353], [3.692, 4.843, 18.812], [2.183, 4.969, 14.608], [3.694, 10.436, 12.226]]}, "structure_after_r2SCAN": {"cell_angstrom": [10.5, 10.5, 29.0], "elements": "Si O Si Si Si O O O O Si O O Si O O O O O Si O O Si O O Si Si O Si O Si O O O O Si O O Si O Si O O O Si Si O Si Si Si O Si O O O Si O O O O O O O O Si O O O O O Si O O Hf O Hf O O O O O O Hf O O O Hf Hf O Hf O O Hf Hf Hf O O Hf O Hf O O Hf Hf Hf O Hf O O O Hf O O Hf Hf Hf O O O O O O Hf O O Hf O O O O O O O O O O Hf O O Hf Hf O O O O Ho Ce O O O Ho Ho O O O Ho Ho O Ce O O Ho O O O O", "tags": "000010011100010000011100110110011101101110000110110000111001101111001000221212122212212122222111211121122122221122122121122111222221111112111111111111111111111111111", "positions_angstrom": [[8.664, 9.329, 6.291], [10.185, 8.838, 6.23], [7.684, 6.596, 6.144], [7.259, 2.282, 8.57], [7.933, 7.814, 13.991], [2.057, 10.131, 6.212], [5.978, 1.662, 7.777], [1.24, 7.146, 10.46], [7.918, 9.09, 15.022], [2.837, 2.392, 9.14], [9.453, 3.037, 5.298], [3.985, 9.291, 7.688], [4.941, 5.082, 6.318], [8.52, 8.526, 12.624], [10.035, 4.465, 7.547], [1.264, 8.725, 8.276], [8.048, 9.364, 7.811], [1.68, 3.224, 8.344], [7.469, 8.053, 8.611], [2.063, 10.225, 17.664], [3.634, 7.363, 9.668], [2.334, 0.387, 11.451], [6.226, 5.941, 5.801], [8.746, 0.332, 5.681], [5.308, 4.452, 9.256], [4.203, 6.621, 11.002], [8.416, 2.32, 7.455], [8.939, 8.078, 11.14], [4.121, 3.336, 9.489], [5.539, 1.998, 6.231], [4.389, 0.881, 5.96], [9.02, 6.685, 14.516], [10.052, 9.036, 10.437], [7.636, 1.58, 9.97], [3.386, 0.126, 7.002], [2.48, 1.859, 10.665], [0.507, 4.748, 10.017], [2.026, 5.938, 6.165], [9.322, 6.511, 11.125], [4.978, 9.533, 11.71], [6.755, 3.788, 9.041], [6.88, 1.986, 5.308], [7.811, 8.13, 5.543], [4.512, 8.522, 8.989], [0.859, 4.606, 8.461], [1.153, 0.592, 12.454], [9.738, 2.472, 14.093], [1.22, 8.806, 6.655], [0.329, 5.957, 11.069], [3.253, 5.875, 12.044], [9.922, 4.499, 5.918], [8.8, 5.603, 5.522], [1.813, 5.718, 7.766], [5.887, 7.891, 8.47], [0.443, 9.949, 17.256], [5.304, 5.534, 10.474], [4.978, 9.635, 10.1], [4.932, 5.23, 7.921], [3.539, 5.602, 5.699], [2.106, 9.702, 10.387], [9.194, 3.172, 15.518], [0.9, 5.006, 5.401], [6.231, 10.116, 12.553], [1.032, 8.638, 9.866], [7.658, 8.182, 10.188], [6.481, 7.191, 13.945], [4.967, 3.49, 6.007], [1.839, 7.519, 5.912], [9.095, 3.143, 12.784], [8.409, 1.913, 5.884], [7.998, 6.759, 7.759], [3.024, 1.074, 8.245], [6.262, 5.147, 21.828], [7.374, 3.397, 21.537], [2.954, -0.005, 19.498], [10.095, 10.394, 21.34], [10.043, 9.545, 18.476], [7.705, 1.648, 23.351], [7.227, 6.74, 17.206], [4.896, 1.644, 23.303], [10.094, 3.39, 21.336], [3.598, 10.394, 22.926], [1.644, 3.237, 17.473], [2.126, 10.393, 21.534], [7.376, 10.399, 21.538], [2.893, 8.723, 16.257], [1.011, 1.644, 21.817], [6.572, 5.022, 19.656], [1.012, 8.644, 21.819], [2.454, 8.645, 23.349], [2.453, 1.647, 23.343], [8.85, 3.394, 22.924], [1.012, 5.143, 21.818], [5.571, 1.263, 18.032], [4.591, 9.92, 18.43], [0.176, 0.91, 16.519], [6.263, 8.648, 21.826], [0.182, 5.544, 16.077], [10.125, 2.785, 17.244], [9.105, 1.924, 18.686], [4.846, 10.397, 21.344], [6.164, 8.472, 17.864], [2.572, 3.346, 19.362], [8.85, 10.396, 22.926], [7.707, 5.145, 23.354], [7.707, 3.401, 19.31], [10.148, 1.645, 23.296], [4.897, 5.146, 23.302], [2.124, 6.894, 21.536], [6.26, 1.647, 21.827], [2.522, 10.211, 14.968], [0.872, 2.496, 14.351], [3.599, 6.893, 22.928], [3.596, 3.394, 22.927], [5.712, 5.239, 17.68], [10.093, 6.893, 21.336], [4.896, 8.644, 23.299], [2.594, 7.196, 15.038], [2.453, 5.144, 23.348], [3.921, 1.861, 19.031], [1.516, 1.588, 19.766], [8.852, 6.894, 22.927], [7.706, 8.65, 23.353], [6.748, 1.573, 19.757], [3.114, 6.765, 19.486], [1.695, 5.194, 19.751], [4.845, 6.895, 21.343], [10.148, 5.142, 23.293], [4.845, 3.394, 21.344], [2.125, 3.396, 21.531], [10.148, 8.64, 23.295], [0.627, 8.089, 13.242], [0.675, 5.328, 12.514], [6.888, 8.803, 19.651], [6.966, 10.404, 17.346], [0.712, 6.465, 14.222], [8.944, 4.379, 17.943], [7.374, 6.898, 21.543], [5.469, 3.36, 14.86], [8.578, 5.49, 16.21], [2.405, 8.616, 19.912], [6.912, 4.554, 15.765], [4.87, 1.562, 16.159], [6.32, 3.209, 17.858], [4.503, 6.401, 14.01], [6.25, 10.402, 14.894], [4.938, 8.779, 15.978], [4.917, 7.034, 18.476], [4.741, 7.886, 11.981], [0.368, 9.981, 14.093], [7.818, 1.544, 12.118], [5.015, 4.433, 13.335], [9.177, 0.919, 13.906], [3.587, 2.535, 14.186], [8.417, -0.082, 19.459], [2.462, 1.634, 15.75], [6.548, 1.887, 13.996], [2.537, 3.723, 12.839], [4.466, 5.037, 15.996], [2.438, 7.214, 17.688], [2.329, 5.318, 16.653], [0.614, 8.832, 16.103], [3.813, 4.759, 18.516], [2.255, 4.9, 14.454], [3.73, 10.469, 12.198]]}, "notes_on_the_results": {"known_limit": "Where our DFT code holds a lanthanide's 4f shell in the core, it uses pslibrary's PAW files with an added f projector. That projector was set by agreement with VASP, so a repeat in VASP isn't wholly independent. "}, "run_times": ["melt and quench of 2 cells with the learned potential PET-MAD, 64 runs (165 atoms): 2,097 to 5,542 s each on 4 vCPUs (AMD EPYC, Intel Xeon).", "r²SCAN relaxation in our DFT code, 128 runs (165 atoms): 341 to 6,477 s each on 16 vCPUs (AMD EPYC, Intel Xeon).", "HSE06 single point in our DFT code, 4 runs (165 atoms): 601 to 777 s each on 16 vCPUs (AMD EPYC)."]}